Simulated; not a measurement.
{"formula": "Fe4RhPd", "space_group": "F-43m", "property": "plasma frequency and Fermi velocity", "method": {"name": "r²SCAN", "program": "The DFT code and BoltzTraP2 26.3.1", "known_error": "In our tests on 28 metals, its plasma frequencies missed the measured ones by 13% in the median and were mostly too high, most of all in the magnets Fe and FeSn, at 1.7 and 2.6 times the measured."}, "notes": ["BoltzTraP2 interpolated the bands from 220 irreducible k-points. The sums over the Fermi surface are at 300 K, without spin–orbit coupling. The plasma frequency is Drude's, unscreened. All electrons are taken to have one mean free path λ, which isn't calculated. Correlations that make electrons heavier are left out.", "These are the figures of the magnetic order that is given, and can change much with that order.", "The remaining notes are on the crystal's structure and ground state.", "r²SCAN puts the magnetic metals Cr, Fe and Co too low in energy beside many of their compounds, so one that has been made can seem unstable, most of all where that element is among its competing phases.", "r²SCAN can give a metal moments that are too large, or that the real one lacks, and can choose the wrong order."], "caution": "The crystal's structure or ground state is in some doubt; see the notes after the results.", "values": {"plasma_frequency_eV": 4.75, "rms_fermi_velocity_1e5_m_per_s": 4.72, "resistivity_times_mean_free_path_1e-16_ohm_m2": 12.8, "spin_polarisation_of_current_percent": 58}, "structure": {"cell": {"a": 6.759}, "sites": [["Fe", "16e", 0.6256, 0.6256, 0.6256], ["Rh", "4a", 0, 0, 0], ["Pd", "4c", 0.25, 0.25, 0.25]], "relaxed_in": "r²SCAN", "starting_structure": "a calculated one from the Alexandria database"}, "ground_state": {"method": "r²SCAN", "program": "dft", "energy_above_hull_meV_per_atom": 146, "magnetic_order": "ferromagnetic"}, "notes_on_the_results": {"notes": ["The mean plasma frequency is 4.22 eV for the majority spin and 2.19 eV for the minority spin, which add in squares. In these sums the two spins have 0.12 and 0.38 states per eV and atom, with root-mean-square velocities of 8.63 and 2.48 × 10⁵ m/s. With one relaxation time, the current's spin polarisation is 58%, in favour of the majority spin.", "The remaining notes are on the crystal's structure and ground state.", "The ground state leaves out spin–orbit coupling, which is strong on Rh, and can change or remove the moments, and with them the order and any gap."]}, "run_times": {"this_property": ["r²SCAN single point with band energies, 2 runs (6 atoms, 11×11×11 k-mesh, spin-polarised): 21 s (bands at 45 k-points) and 28 s (bands at 104 k-points) on 4 vCPUs (AMD EPYC).", "r²SCAN single point with band energies, 3 runs (6 atoms, 11×11×11 k-mesh, spin-polarised): from 13 s (bands at 220 k-points) to 27 s (bands at 320 k-points) on 16 vCPUs (AMD EPYC), summing to 62 s.", "BoltzTraP2, band interpolation and Boltzmann transport, 3 runs (6 atoms, 10 bands): from 23 s (220 irreducible k-points) to 26 s (45 irreducible k-points) on 4 vCPUs (AMD EPYC), summing to 73 s.", "Together these used 25 vCPU-minutes."]}}